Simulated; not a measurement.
{"formula": "AgZn2WO6", "space_group": "C2/m", "property": "band gap and magnetic moments under pressure", "method": {"name": "r²SCAN, from cells of slightly less and more volume with the shape and atoms relaxed, at 0 K", "program": "dft", "known_error": "In our tests of r²SCAN on nine mostly stiff crystals without moments, the gap's dE/d ln V was on average 1.0 eV from the measured one and its dE/dP 7 meV per GPa, though a soft crystal's error per GPa can be many times that, and those tests say nothing of a magnet's slopes."}, "notes": ["The slopes leave out spin–orbit coupling, which can change them.", "The remaining notes are on the crystal's structure and ground state.", "r²SCAN can choose the wrong magnetic order, or give one to a crystal that really has none."], "caution": "Some of these results are doubtful; see the notes after them.", "structure": {"cell": {"a": 10.207, "b": 5.415, "c": 4.979, "beta": 118.1}, "sites": [["Ag", "2a", 0, 0, 0], ["Zn", "4i", 0.2507, 0, 0.8282], ["W", "2d", 0, 0.5, 0.5], ["O", "4i", 0.3371, 0, 0.5687], ["O", "8j", 0.1002, 0.2503, 0.8169]], "relaxed_in": "r²SCAN", "starting_structure": "a calculated one from the Materials Project"}, "values": {"gap_slope_with_pressure_meV_per_GPa": 0.6, "gap_slope_with_log_volume_eV": -0.07, "least_direct_gap_slope_with_log_volume_eV": -0.45, "log_moment_slope_with_log_volume": 0.36, "hydrostatic_bulk_modulus_GPa": 112}, "ground_state": {"method": "r²SCAN", "program": "dft", "energy_above_hull_meV_per_atom": 90, "band_gap_eV": 0.64, "band_gap_with_spin_orbit_eV": 0.64, "magnetic_order": "antiferromagnetic"}, "notes_on_the_results": {"notes": ["With 2% less and more volume (steps of 0.02 in ln V), and the shape and atoms relaxed, in the same magnetic order, the pressure changes by +2.29 and −2.17 GPa, which is a bulk modulus of 112 GPa. Each 1% of volume changes a by 0.33%, b by 0.17% and c by 0.23%, and the angles too.", "The r²SCAN gap changes by +1 meV when squeezed and by −2 meV when stretched, so dE/d ln V is −0.07 eV and dE/dP is 0.6 meV per GPa.", "The least direct gap changes by +8 meV when squeezed and by −10 meV when stretched, so its dE/d ln V is −0.45 eV and its dE/dP is 4.0 meV per GPa.", "The integral of the spin density's size, which is 0.10 μB per atom, changes by −0.76% when squeezed and by +0.67% when stretched, so d ln m/d ln V is 0.36.", "A slope of under 1 eV in the volume is within the method's error, so even its sign is unsure.", "The remaining notes are on the crystal's structure and ground state.", "Learned potentials relaxed some other structures of this formula and put them higher, and DFT didn't calculate them, so one may still be lower.", "Without a U, the gap in r²SCAN of a compound with moments on an open d shell can be several times too narrow."]}, "run_times": {"this_property": ["r²SCAN relaxation in a fixed cell, 11 runs (20 atoms, 192 k-points, spin-polarised): from 47 s (3 steps) to 88 s (5 steps) on 16 vCPUs (AMD EPYC), summing to 12 min.", "r²SCAN single point with band energies, 3 runs (20 atoms, 192 k-points, bands at 97 k-points, spin-polarised): 31 to 46 s each on 16 vCPUs (AMD EPYC), summing to 1.9 min.", "Together these used 3.7 vCPU-hours."]}}